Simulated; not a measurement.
{"series": "Al(C2H5)(EtCp)* (EtCp is ethylcyclopentadienyl, C7H9), on the clean faces of conductors", "what_changes": "the face", "about": "These values are gathered from the members' own records, and the series may have further members that aren't given here. A pair of members is compared in the methods that have both. The methods disagree on it if two put it in opposite orders, each by more than any stated margin, and it's otherwise too close to tell if one is within that margin. Signs are counted likewise. A percentage is null where the mean size is within the margin. Agreement between methods doesn't show that they're right.", "quantities": [{"quantity": "the energy of Al(solid) + 9 CH4(g) → Al(C2H5)(EtCp)* + 11 H2(g), in eV", "methods_and_checks": ["Plane-wave PAW DFT. rev-vdW-DF2 made the structures and vibrations, from starts that learned potentials proposed, and r²SCAN+rVV10, optB88-vdW and RPBE are single points on those structures. optB88-vdW is close kin to rev-vdW-DF2, so their agreement shows little, and RPBE has no dispersion, so it binds large fragments too weakly. A star marks what is adsorbed. Each fragment is alone in its cell on a clean face, where a film that grows is crowded and rough. Energies are electronic, with no zero-point energy unless they say so. Against 9 binding energies of H, O and small molecules on Ru, Rh and Ir, derived from measurements, the mean absolute error was 0.33 eV (29% of the mean size) in rev-vdW-DF2, 0.49 (43%) in r²SCAN+rVV10, 0.33 (29%) in optB88-vdW and 0.29 (25%) in RPBE. In rev-vdW-DF2, all of them were too strong. RPBE's error is mostly that of NH₃ and two alkanes, which it binds too weakly or not at all. In rev-vdW-DF2, 7 differences between them of over 0.2 eV (0.61 on average) were 25% off, and 100% had the right sign. So rev-vdW-DF2 missed our pass mark (0.2 eV and 25%, with differences under 50% off and 85% right in sign). Trends between faces are barely tested. No measured case had a halogen, a precursor or a large ligand, or was on Mo or a compound. In all 26 whole reactions that were checked against tabulated enthalpies (of metal halides, carbonyls and RuO₄), all four methods put the way from the gaseous precursor to the film too far uphill, by a mean 1.6 to 1.9 eV a molecule (47% to 57% of the mean size). Their spread doesn't show this error, and how it's shared among the steps is unknown."], "members": [{"member": "CoAl(110)", "note": "It had the program's warning on its electronic state: unconfirmed nonmagnetic state. It has a ring that lies on the slab, and holds its Al by only one carbon, so it's well on the way to splitting.", "rev-vdW-DF2": 5.31, "r²SCAN+rVV10": 5.93, "optB88-vdW": 5.36, "RPBE": 8.5}, {"member": "IrAl(110)", "note": "It has a ring that lies on the slab, and holds its Al by only one carbon, so it's well on the way to splitting.", "rev-vdW-DF2": 5.11, "r²SCAN+rVV10": 5.68, "optB88-vdW": 5.17, "RPBE": 8.12}, {"member": "NiAl(100)", "note": "It has a ring that lies on the slab, and holds its Al by only one carbon, so it's well on the way to splitting. In DFT 3 of its 4 starts didn't stay whole, and the lowest of those became Al(C2H5)* + (EtCp)*, so this minimum may be a high and short-lived one, whose energy is no guide to how strongly the face binds it.", "rev-vdW-DF2": 6.06, "r²SCAN+rVV10": 7.15, "optB88-vdW": 5.78, "RPBE": 8.83}, {"member": "NiAl(110)", "rev-vdW-DF2": 6.9, "r²SCAN+rVV10": 7.83, "optB88-vdW": 6.69, "RPBE": 9.51}, {"member": "RuAl(100)", "rev-vdW-DF2": 7.22, "r²SCAN+rVV10": 8.32, "optB88-vdW": 7.02, "RPBE": 9.85}, {"member": "RuAl(110)", "note": "It has a ring that lies on the slab, and holds its Al by only one carbon, so it's well on the way to splitting. In DFT 3 of its 7 starts didn't stay whole, and the lowest of those became Al(C2H5)* + (EtCp)*, so this minimum may be a high and short-lived one, whose energy is no guide to how strongly the face binds it.", "rev-vdW-DF2": 5.39, "r²SCAN+rVV10": 6.23, "optB88-vdW": 5.39, "RPBE": 8.56}], "agreement": {"margin": 0.05, "all methods but RPBE": {"on_each_member's_sign": {"agree": 6, "disagree": 0}, "on_each_pair's_order": {"agree": 14, "disagree": 0, "too_close_to_tell": 1}}, "all methods": {"on_each_member's_sign": {"agree": 6, "disagree": 0}, "on_each_pair's_order": {"agree": 14, "disagree": 0, "too_close_to_tell": 1}}, "r²SCAN+rVV10 against rev-vdW-DF2": {"on_each_member's_sign": {"agree": 6, "disagree": 0}, "on_each_pair's_order": {"agree": 15, "disagree": 0}, "mean_difference": 0.858, "mean_absolute_difference_as_percent_of_the_mean_size": 14.3, "mean_absolute_difference_in_changes_between_members_as_percent_of_their_mean_size": 26.0}, "optB88-vdW against rev-vdW-DF2": {"on_each_member's_sign": {"agree": 6, "disagree": 0}, "on_each_pair's_order": {"agree": 14, "disagree": 0, "too_close_to_tell": 1}, "mean_difference": -0.0967, "mean_absolute_difference_as_percent_of_the_mean_size": 2.2, "mean_absolute_difference_in_changes_between_members_as_percent_of_their_mean_size": 16.8}, "RPBE against rev-vdW-DF2": {"on_each_member's_sign": {"agree": 6, "disagree": 0}, "on_each_pair's_order": {"agree": 15, "disagree": 0}, "mean_difference": 2.9, "mean_absolute_difference_as_percent_of_the_mean_size": 48.3, "mean_absolute_difference_in_changes_between_members_as_percent_of_their_mean_size": 29.8}}}]}